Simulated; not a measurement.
{"formula": "BiAsO4", "space_group": "Pmn2_1", "property": "Bader charges", "method": {"name": "r²SCAN, with Bader's analysis of the density", "program": "our DFT code", "known_error": "In our tests on over 100 crystals, our DFT code's and VASP's mean charges of an element differed by 0.01 e in the median, and by about 0.3 e at most, in perchlorates, where our DFT code's match a calculation with all the electrons."}, "notes": ["A Bader charge is not an oxidation state: in a salt it's usually smaller, and in an alloy it also counts how the atoms share the space.", "Our own script averages the atoms' charges, and gives any maximum of the density on a bond between two like atoms of a non-metal or metalloid to those atoms.", "The values leave out spin–orbit coupling.", "The remaining notes are on the crystal's structure and ground state.", "With spin–orbit coupling a gap in r²SCAN is usually too narrow, so it needn't be nearer the real one than the gap without."], "structure": {"cell": {"a": 7.094, "b": 5.035, "c": 4.904}, "sites": [["Bi", "2a", 0, 0.1026, 0], ["As", "2a", 0, 0.6634, 0.4612], ["O", "2a", 0, 0.3377, 0.4009], ["O", "2a", 0, 0.6912, 0.8032], ["O", "4b", 0.1818, 0.8339, 0.3124]], "relaxed_in": "r²SCAN", "starting_structure": "a calculated one from the Alexandria database"}, "values": {"mean_charges_e": {"Bi": 2.1, "As": 2.8, "O": -1.23}, "mean_basin_volumes_Å3": {"Bi": 18.2, "As": 7.9, "O": 15.4}}, "ground_state": {"method": "r²SCAN", "program": "our DFT code", "energy_above_hull_meV_per_atom": 37, "magnetic_order": "none"}, "notes_on_the_results": {"notes": ["The remaining notes are on the crystal's structure and ground state.", "The crystal lies 37 meV per atom above another structure of this formula, a measured one (COD 9011234) in space group P2_1/c.", "Without spin–orbit coupling, a wide gap in r²SCAN of an oxide of Bi is typically within about 10% of the measured edge of absorption."]}, "run_times": {"this_property": ["Our DFT code, r²SCAN single point with Bader charges (12 atoms, 216 k-points): 28 s on 4 vCPUs (Intel Xeon)."]}}